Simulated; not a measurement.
{"formula": "CoIrGe4", "space_group": "P4/mmm", "property": "Bader charges", "method": {"name": "r²SCAN, with Bader's analysis of the density", "program": "our DFT code", "known_error": "In our tests on over 100 crystals, our DFT code's and VASP's mean charges of an element differed by 0.01 e in the median, and by about 0.3 e at most, in perchlorates, where our DFT code's match a calculation with all the electrons."}, "notes": ["A Bader charge is not an oxidation state: in a salt it's usually smaller, and in an alloy it also counts how the atoms share the space.", "Our own script averages the atoms' charges, and gives any maximum of the density on a bond between two like atoms of a non-metal or metalloid to those atoms.", "Electrons between the atoms, as in an electride, count as an atom's unless the density has a maximum there.", "The values leave out spin–orbit coupling.", "The remaining notes are on the crystal's structure and ground state.", "r²SCAN puts the magnetic metals Cr, Fe and Co too low in energy beside many of their compounds, so one that has been made can seem unstable, most of all where that element is among its competing phases."], "structure": {"cell": {"a": 4.035, "c": 5.871}, "sites": [["Co", "1a", 0, 0, 0], ["Ir", "1d", 0.5, 0.5, 0.5], ["Ge", "4i", 0, 0.5, 0.2322]], "relaxed_in": "r²SCAN", "starting_structure": "a calculated one from the Alexandria database"}, "values": {"mean_charges_e": {"Co": -0.36, "Ir": -1.01, "Ge": 0.34}, "mean_basin_volumes_Å3": {"Co": 12.6, "Ir": 20.9, "Ge": 15.5}}, "ground_state": {"method": "r²SCAN", "program": "our DFT code", "energy_above_hull_meV_per_atom": 71, "magnetic_order": "none"}, "notes_on_the_results": {"notes": ["The remaining notes are on the crystal's structure and ground state.", "The crystal's relaxation began in space group C2/m with 6 atoms in the primitive cell, and ended within 0.03 Å of the higher symmetry of space group P4/mmm."]}, "run_times": {"this_property": ["Our DFT code, r²SCAN single point with Bader charges (6 atoms, 864 k-points): 17 s on 4 vCPUs (AMD EPYC)."]}}